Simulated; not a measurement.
{"formula": "MnFeCo6", "space_group": "Amm2", "property": "orbital make-up of the electronic states", "method": {"name": "r²SCAN, with Löwdin's projections of the states", "program": "our DFT code", "known_error": "In our tests on 61 crystals, our DFT code and VASP agreed within 0.05 eV on a centre and 1 point on a share nine times in ten, but another choice of orbitals often changes a share by 10 to 60% of itself, and typically moves a centre by 0.1 eV, or by 0.3 for an early metal's d and 0.7 for a metal's p."}, "notes": ["Our DFT code projects the states on free atoms' orbitals, made orthogonal by Löwdin's method, and our own script averages over energy, so counts and shares are approximate.", "A shell's centre is the mean energy of the middle 80% of its filled states, over all its element's atoms, and its marks are the means around their 10% and 90% points. Its count includes its share of the bonds, so a formally empty shell has one too.", "Energies are from the Fermi level, and states are counted down to −12 eV. A shell may have gaps between its marks, so its centre is a mean and needn't be a level. Weight in a distant band can pull a mark far out, and the centre too.", "Densities of states are of both spins, and are converged to about 5%, except beside narrow peaks and in dips. Those at the Fermi level are averaged over about 0.1 eV, so beside a steep edge they take in its tail.", "The rest of the states lies in shells that aren't named, such as most elements' outer s, or in no orbital, as between the atoms. Most metals' empty p shells aren't projected on, so their neighbours' counts and shares take in part of that weight.", "The remaining notes are on the crystal's structure and ground state.", "r²SCAN puts the magnetic metals Cr, Fe and Co too low in energy beside many of their compounds, so one that has been made can seem unstable, most of all where that element is among its competing phases.", "r²SCAN can give a metal moments that are too large, or that the real one lacks, and can choose the wrong order."], "values": {"filled_shells": {"Mn 3d": {"electrons_per_atom": 5.8, "centre_eV": -2.46, "lower_mark_eV": -4.9, "upper_mark_eV": -1.1}, "Fe 3d": {"electrons_per_atom": 6.7, "centre_eV": -3.29, "lower_mark_eV": -5.3, "upper_mark_eV": -1.5}, "Co 3d": {"electrons_per_atom": 7.7, "centre_eV": -3.09, "lower_mark_eV": -5.1, "upper_mark_eV": -1.4}}, "states_at_the_fermi_level_per_eV_per_atom": 0.7, "mean_states_per_eV_per_atom_in_ranges_from_the_fermi_level": {"−1.5 to 0 eV": 0.69, "−0.3 to 0 eV": 0.63, "0 to 0.3 eV": 0.84, "0 to 1.5 eV": 1.0}, "shares_at_the_fermi_level_percent": {"Co 3d": 72, "Fe 3d": 8, "Mn 3d": 5, "the rest": 14}, "states_at_the_fermi_level_per_eV_per_atom_of_its_element": {"Mn 3d": 0.31, "Fe 3d": 0.45, "Co 3d": 0.68}}, "structure": {"cell": {"a": 4.004, "b": 5.676, "c": 7.995}, "sites": [["Mn", "2a", 0, 0, 0], ["Fe", "2b", 0.5, 0, 0.2492], ["Co", "2a", 0, 0, 0.5029], ["Co", "2b", 0.5, 0, 0.7514], ["Co", "4d", 0, 0.2493, 0.25], ["Co", "4e", 0.5, 0.2436, 0.5016]], "relaxed_in": "r²SCAN", "starting_structure": "a calculated one from the Alexandria database"}, "ground_state": {"method": "r²SCAN", "program": "our DFT code", "energy_above_hull_meV_per_atom": 10, "magnetic_order": "ferromagnetic"}, "notes_on_the_results": {"notes": ["Within 1.5 eV of the Fermi level the density of states, per eV and atom and averaged over about 0.1 eV, is highest (1.78) at −1.45 eV. Within 1.5 eV of the Fermi level it is lowest (0.22) at −0.65 eV."]}, "run_times": {"this_property": ["Our DFT code, r²SCAN single point with density of states (8 atoms, 576 k-points, 3,136-point k-mesh for the density of states, spin-polarised): 1.9 min on 16 vCPUs (AMD EPYC)."]}}